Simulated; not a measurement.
{"formula": "Zr3In", "space_group": "Pm-3m", "property": "surface energy and work function", "of": {"face": "(1 1 1)", "termination": "Zr3In, with Zr3In at 2.58 Å beneath it as cut"}, "method": {"name": "r²SCAN on a slab", "program": "dft", "known_error": "In our r²SCAN tests, work functions were 0.2 eV too low on average and up to 0.7 (37 faces of 16 crystals), and five elements' mean surface energies within 21% of measurement; compounds' are untested."}, "notes": ["The surface stress is rough: in our test on one face of a metal, it went from 0.8 to 1.9 N/m with the mesh and the thickness.", "The cut breaks 17.4 Zr–In (3.16 Å) and 17.4 Zr–Zr (3.16 Å) bonds per nm², for the two new faces together.", "The slab is bare and stoichiometric. A learned potential (PET-OMat) chose its cut and starting positions, from which r²SCAN relaxed it. A reconstruction may have been missed, and no other thickness was tried."], "caution": "The crystal's structure or ground state is in some doubt; see the notes after the results.", "values": {"surface_energy_J_per_m2": 1.66, "work_function_eV": 4.11, "tensile_surface_stress_averaged_over_directions_N_per_m": 1.2, "outer_atoms_move_out_from_slab_middle_A": {"Zr": -0.08, "In": 0.1}}, "structure": {"cell": {"a": 4.465}, "sites": [["Zr", "3c", 0, 0.5, 0.5], ["In", "1a", 0, 0, 0]], "relaxed_in": "r²SCAN", "starting_structure": "a measured one from the Crystallography Open Database", "slab": {"atoms": 24, "thickness_A": 15.5, "surface_cell": {"a": 6.31, "b": 6.31, "gamma": 60.0}}}, "ground_state": {"method": "r²SCAN", "program": "dft", "energy_above_hull_meV_per_atom": 0, "magnetic_order": "none"}, "notes_on_the_results": {"notes": ["The remaining notes are on the crystal's structure and ground state.", "Learned potentials relaxed some other structures of this formula and put them higher, and DFT didn't calculate them, so one may still be lower."]}, "run_times": {"this_property": ["The learned potential PET-OMat, first guess at the structure, which DFT may not use (4 atoms): 9 s on 4 vCPUs (AMD EPYC).", "The learned potential PET-OMat, screening and relaxations of candidate slabs, 3 runs (at most 112 atoms): from 25 s (1 face) to 52 s (9 faces) on 16 vCPUs, summing to 1.8 min.", "r²SCAN relaxation in a fixed cell, 4 runs (cell with vacuum): from 16 s (24 atoms, 36 k-points, 5 steps) to 73 s (40 atoms, 30 k-points, 5 steps) on 16 vCPUs (AMD EPYC), summing to 2.3 min.", "r²SCAN single point, 3 runs (cell with vacuum): from 13 s (24 atoms, 81 k-points) to 65 s (40 atoms, 63 k-points) on 16 vCPUs (AMD EPYC), summing to 1.9 min.", "r²SCAN single point, 5 runs: from 17 s (4 atoms, 2,535 k-points) to 78 s (8 atoms, 1,323 k-points) on 4 vCPUs (AMD EPYC), summing to 3.7 min.", "Together these used 1.9 vCPU-hours.", "These runs were for 4 cuts of its faces together."]}}